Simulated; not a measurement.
{"formula": "CdSe", "space_group": "F-43m", "property": "point defect", "of": {"defect": "Ag on Cd's site"}, "method": {"name": "HSE06 supercell at one k-point, with the atoms held where r²SCAN+rVV10 left them after a search in PBEsol, and corrected for its size", "program": "VASP 6.6.1, with our DFT code for the band gap and the permittivities, and pydefect 0.10.1 for the correction", "known_error": "Only two deep acceptors' levels were checked, which were 0.06 and 0.13 eV deeper than measured; it binds localised holes less deeply than our study in r²SCAN, by up to 2 eV in the widest gaps."}, "notes": ["Charges from +1 to −3 were calculated, in a supercell of 54 atoms whose images lie 12.9 Å apart. There, at one mean-value k-point, away from Γ, VASP relaxed 13 defect structures with PBEsol, and then, with r²SCAN+rVV10, the best at each charge that the defect held. A relaxation stops, often at its first step in the second functional, once it is predicted to gain under 4 meV more in the first or 8 meV in the second, and that gain is counted. One that runs out of steps may have up to 50 meV left. The size correction (after Kumagai and Oba) uses a static permittivity of 9.9.", "Where Ag has a partly filled d or f shell, its levels are less sure, since its structures and spins are r²SCAN's, and a hybrid too can misplace such a shell.", "Only the nearest neighbours are listed, so longer bonds may be left out."], "caution": "The crystal's structure or ground state is in some doubt; see the notes after the results.", "structure": {"cell": {"a": 6.101}, "sites": [["Cd", "4a", 0, 0, 0], ["Se", "4c", 0.25, 0.25, 0.25]], "relaxed_in": "r²SCAN+rVV10", "starting_structure": "a calculated one from the Materials Project"}, "values": {"host_band_gap_eV": 1.52, "stable_charges": [0, -1], "further_charges_may_be_stable": true, "transition_levels": [{"charges": "0/-1", "above_valence_band_eV": 0.49, "below_conduction_band_eV": 1.03}]}, "ground_state": {"method": "r²SCAN+rVV10", "program": "our DFT code", "energy_above_hull_meV_per_atom": 0, "magnetic_order": "none"}, "notes_on_the_results": {"notes": ["VASP then ran HSE06 on three of the defect's structures and on the perfect cell, with the atoms held. Those are the states that were stable in r²SCAN or might become so, and the hybrid hasn't tested any other charge. The valence-band top is the perfect cell's highest level, moved by r²SCAN's step from its k-point to the true top, and the gap of 1.5 eV is HSE06's by our DFT code.", "As the Fermi level rises through the gap, the defect's charge goes from 0 to −1. (0/−1) lies 0.49 eV above the valence-band top and 1.03 eV below the conduction-band bottom. No positive state was found to be stable in the gap (but no starting structure put a second hole into the first one's distortion).", "Counting from the valence-band top, the study from r²SCAN+rVV10's energies, in the same gap, has (0/−1) at 0.70 eV. That study's energy at a charge of 0 isn't plain r²SCAN's, whose self-interaction tends to spread a carrier. The trapped hole's energy is taken from its orbital, as calculated in the same structure without that carrier.", "At a charge of −1, it has 4 Se at 2.58 to 2.61 Å, where Cd had 4 Se at 2.64 Å. At a charge of 0, with one unpaired electron and 60% of the atoms' spin on two Se and one Ag, it has 4 Se at 2.61 Å, where Cd had 4 Se at 2.64 Å.", "With self-interaction taken out, the study in r²SCAN traps a hole 0.70 eV from the valence-band top, at a charge of 0. Methods can differ by half an eV or more on such a carrier, even on one structure.", "The remaining notes are on the crystal's structure and ground state.", "At its size, the gap in r²SCAN+rVV10 is typically 20 to 40% too narrow, by our tests, and can be under half the real one."]}, "run_times": {"this_property": ["Our DFT code, r²SCAN single point, 2 runs (2 atoms): 3 s (6×6×6 k-mesh) and 4 s (9×9×9 k-mesh) on 4 vCPUs (Intel Xeon).", "Our DFT code, r²SCAN single point with band energies, 3 runs (2 atoms): from 3 s (6×6×6 k-mesh, bands at 2 k-points) to 4 s (7×7×7 k-mesh, bands at 4 k-points) on 4 vCPUs, summing to 11 s.", "Our DFT code, HSE06 single point with band energies (2 atoms, 7×7×7 k-mesh, bands at 1 k-point): 12 s on 16 vCPUs (AMD EPYC).", "Our DFT code, r²SCAN DFPT Γ-point phonons, permittivity and Born charges with their ground state (2 atoms, 7×7×7 k-mesh, 10×10×10 k-mesh for the density and further k-points of its own for the field's response): 19 s on 4 vCPUs (AMD EPYC).", "pydefect, finite-size charge corrections, 20 runs: 2 to 3 s each on 4 vCPUs, summing to 54 s.", "Its runs, timed or not, include those on the perfect crystal, and the semilocal search for the defect's structures."]}}